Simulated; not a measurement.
{"material": "Cmcm ZrSi(010) on Fm-3m Co(100)", "family": "joints between two conductors", "design": {"substrate": "Co Fm-3m", "film": "ZrSi", "fit": 1}, "method": "One abrupt interface between two stoichiometric slabs in vacuum, at 0 K, with the film strained to the substrate. Indices are on the axes of each space group's standard setting. Each crystal was relaxed beforehand in r²SCAN+rVV10 in VASP. The learned potential PET-MAD ranked its faces and endings, and with D3 chose the arrangement, and but for magnetic metals and some other magnets set the film's thinning and inner displacements and each slab's far face, which DFT holds as they are. r²SCAN+rVV10 in our DFT code (PAW, 480 eV, dipole correction) relaxed up to 6 Å on each side of the interface, and the same atoms of each slab alone, for up to three pairs of endings. The values are those of the pair with the highest work of separation less the cost of its two cuts, which is the potential's less what the bare slabs gain in DFT.", "check_against_measurements": {"summary": "The works were compared with published values for 30 pairs. The 6 pairs of solid elements, whose values rest on estimated surface energies, were 0.27 J/m² off (root mean square), but the 24 of a metal on a carbide, nitride or boride, mostly measured as liquid drops and then raised by 28% (the median by which the solid metals' calculated surface energies exceed their liquids' measured surface tensions), were 1.3 J/m² too high on average, and their differences hardly beat predicting none (1.15 against 1.26 J/m²). The work functions of 41 faces, nearly all of elements, were 0.31 eV off, and 0.11 eV too low on average. Works between other compounds, and the distance, are unchecked. About a fifth of the library was added after this comparison: most of its magnets, ordered alloys and semimetals, every crystal of over 24 atoms, and those with Pr, Nd or a noble gas.", "properties": {"work of separation": {"bar": "missed, with an error in a change of 1.18 J/m², against a bar of 0.45 and 1.44 for predicting no change", "least_change_taken_as_resolved": "1.45 J/m²"}, "contact potential": {"bar": "missed, with an error in a change of 0.41 eV, against a bar of 0.30 and 0.82 for predicting no change", "least_change_taken_as_resolved": "0.45 eV"}}}, "warnings": ["Nothing tests how far the two crystals would react in time, or whether this interface could be grown. Other faces, endings or oxygen contents can give very different values."], "substrate": {"formula": "Co", "space_group": "Fm-3m", "lattice_lengths_A": [3.502, 3.502, 3.502], "face": "(100)", "cells_in_the_ending": 1, "outer_planes_before_relaxing": "Co, Co at 1.8 Å", "bare_work_function_eV": 4.47}, "film": {"formula": "ZrSi", "space_group": "Cmcm", "lattice_lengths_A": [3.763, 9.933, 3.751], "face": "(010)", "cells_in_the_ending": 1, "outer_planes_before_relaxing": "Si, Zr at 0.7 Å, Zr at 2.7 Å", "on_the_relaxed_bare_face": "each element's outermost atom lies at a depth of 0.0 Å for Si and 0.5 Å for Zr", "note": "The lattice lengths are the unstrained crystal's, and the bare levels the strained film's.", "bare_work_function_eV": 4.54}, "fit": "2 cells of ZrSi(010) on 5 of Co(100), with [10-1] along [01-3], in 30.7 Å² and 59 atoms; the film is strained by +4.4% and +4.1% in the plane and −1.5% along its normal", "values": {"work_of_separation_J_per_m2": 3.85, "shortest_distance_across_A": 2.25, "contact_potential_eV": 0.07}, "standard_errors": {}, "definitions": {"work_of_separation_J_per_m2": "The energy to part the interface into two relaxed slabs, with the film still strained.", "shortest_distance_across_A": "The shortest distance between an atom of the substrate and one of the film.", "contact_potential_eV": "The film's work function less the substrate's, on the bare faces that join."}, "search": ["the learned potential PET-MAD, with D3's dispersion, relaxed 32 placings, and has a work of separation of 5.04 J/m² for this one", "ZrSi ends, before relaxing and in one cell of its face, in Si, Zr at 0.7 Å, Zr at 2.7 Å", "the potential has no spin, and was given Ni in place of Co", "in the search, ferromagnetic Co kept its bulk's structure throughout"], "other_endings": [], "bonding": "shortest distance across 2.25 Å (Si–Co, the film's atom first); contacts within 1.17 times their covalent radii and 0.7 Å of both atoms' shortest: Si–Co 19.6 per nm² at 2.25–2.54 Å, Zr–Co 19.6 per nm² at 2.62–2.93 Å", "structure": {"cell_A": [[2.476, 4.953, 0.0], [-4.953, 2.476, 0.0], [0.0, 0.0, 38.4]], "symbols": "Co Co Co Co Co Co Co Co Co Co Co Co Co Co Co Co Co Co Co Co Co Co Co Co Co Co Co Co Co Co Co Co Co Co Co Si Zr Zr Si Si Zr Zr Si Si Zr Zr Si Si Zr Zr Si Si Zr Zr Si Si Zr Zr Si", "substrate_atoms": 35, "positions_from_the_learned_potential_A": [[-2.48, 2.48, 6.67], [-1.24, 3.71, 8.42], [-2.48, 2.48, 10.17], [-1.24, 3.71, 11.92], [-2.48, 2.48, 13.67], [-1.24, 3.71, 15.42], [-2.48, 2.48, 17.18], [-2.48, 4.95, 6.67], [-1.24, 6.19, 8.42], [-2.48, 4.95, 10.17], [-1.24, 6.19, 11.92], [-2.48, 4.95, 13.67], [-1.24, 6.19, 15.42], [-2.48, 4.95, 17.18], [0.0, 0.0, 6.67], [-3.71, 3.71, 8.42], [0.0, 0.0, 10.17], [-3.71, 3.71, 11.92], [0.0, 0.0, 13.67], [-3.71, 3.71, 15.42], [0.0, 0.0, 17.18], [0.0, 2.48, 6.67], [1.24, 3.71, 8.42], [0.0, 2.48, 10.17], [1.24, 3.71, 11.92], [0.0, 2.48, 13.67], [1.24, 3.71, 15.42], [0.0, 2.48, 17.18], [0.0, 4.95, 6.67], [-1.24, 1.24, 8.42], [0.0, 4.95, 10.17], [-1.24, 1.24, 11.92], [0.0, 4.95, 13.67], [-1.24, 1.24, 15.42], [0.0, 4.95, 17.18], [-3.1, 4.33, 31.73], [-0.62, 3.09, 31.28], [-3.09, 4.33, 29.06], [-0.62, 3.1, 28.52], [-1.24, 4.95, 26.96], [-2.48, 2.48, 26.33], [-1.24, 4.95, 24.23], [-2.47, 2.48, 23.61], [-3.12, 4.33, 22.08], [-0.63, 3.15, 21.47], [-3.46, 4.17, 19.34], [-0.89, 3.57, 18.79], [0.62, 5.57, 31.73], [-1.86, 6.81, 31.28], [0.62, 5.57, 29.06], [-1.86, 6.81, 28.52], [0.0, 1.24, 26.96], [1.24, 3.72, 26.33], [0.0, 1.24, 24.23], [1.24, 3.71, 23.61], [0.65, 5.58, 22.08], [-1.84, 6.76, 21.47], [-1.49, 0.77, 19.34], [-1.59, 6.34, 18.79]], "relaxed_positions_A": [[-2.48, 2.48, 6.67], [-1.24, 3.71, 8.42], [-2.48, 2.48, 10.17], [-1.24, 3.71, 11.92], [-2.48, 2.48, 13.66], [-1.25, 3.69, 15.38], [-2.47, 2.48, 17.22], [-2.48, 4.95, 6.67], [-1.24, 6.19, 8.42], [-2.48, 4.95, 10.17], [-1.24, 6.19, 11.92], [-2.47, 4.96, 13.66], [-1.22, 6.21, 15.38], [-2.43, 4.99, 17.1], [0.0, 0.0, 6.67], [-3.71, 3.71, 8.42], [0.0, 0.0, 10.17], [-3.71, 3.71, 11.92], [-0.0, 0.01, 13.67], [-3.68, 3.71, 15.4], [-0.04, 0.05, 17.08], [0.0, 2.48, 6.67], [1.24, 3.71, 8.42], [0.0, 2.48, 10.17], [1.24, 3.71, 11.92], [0.0, 2.47, 13.67], [1.24, 3.71, 15.41], [0.04, 2.42, 17.08], [0.0, 4.95, 6.67], [-1.24, 1.24, 8.42], [0.0, 4.95, 10.17], [-1.24, 1.24, 11.92], [-0.0, 4.95, 13.66], [-1.27, 1.24, 15.4], [-0.05, 4.92, 17.1], [-3.09, 4.33, 31.83], [-0.62, 3.09, 31.38], [-3.09, 4.33, 29.16], [-0.61, 3.1, 28.62], [-1.23, 4.95, 27.06], [-2.47, 2.48, 26.43], [-1.23, 4.95, 24.33], [-2.47, 2.48, 23.71], [-3.11, 4.32, 22.16], [-0.62, 3.13, 21.56], [-3.4, 4.2, 19.4], [-0.82, 3.48, 18.87], [0.62, 5.57, 31.83], [-1.85, 6.81, 31.38], [0.63, 5.57, 29.16], [-1.85, 6.81, 28.62], [0.01, 1.24, 27.06], [1.24, 3.72, 26.43], [0.01, 1.24, 24.33], [1.24, 3.71, 23.71], [0.65, 5.58, 22.16], [-1.85, 6.78, 21.56], [-1.55, 0.76, 19.4], [-1.65, 6.43, 18.87]], "largest_force_eV_per_A": 0.029}, "run_times": ["structure search with the learned potential PET-MAD and D3 (59 atoms): 100 s on 16 vCPUs (AMD EPYC).", "r²SCAN+rVV10 relaxation of a slab in our DFT code, 3 runs (24 to 59 atoms): 24 to 887 s each on 16 vCPUs (AMD EPYC, Intel Xeon).", "r²SCAN+rVV10 single point of a slab in our DFT code, 3 runs (24 to 59 atoms): 11 to 292 s each on 16 vCPUs (AMD EPYC, Intel Xeon)."]}